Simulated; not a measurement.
{"material": "BaRh2B2", "space_group": "I4/mmm (139)", "method": "Plane-wave PAW DFT in our DFT code, on a perfect, fully ordered crystal, which may really be disordered, or stable only at another pressure or temperature. The main method, r²SCAN, relaxed it at 0 K within its space group, and searched its primitive cell for a lower electronic or magnetic state. Its Fermi surface is in r²SCAN, PBEsol, LAK (the meta-GGA of Lebeda, Aschebrock and Kümmel), HSE06 and r²SCAN with spin–orbit coupling, all from that structure and any moments, with no further search. Spin–orbit coupling is left out unless it's named. The interpolated bands were cut into sheets at a row of energies, for a thermal mean at 295 K, and Chambers's formula was summed over the electrons' semiclassical orbits on them, without magnetic breakdown. Except in any section on phonons, the scattering isn't calculated. Every state is assumed to have either the same mean free path λ or the same relaxation time, whose size then cancels from the weak-field Hall coefficient.", "definitions": "The Hall tensor R is that of E = (R B) × J, and is negative for electrons. Its mean is a third of its trace. The Hall density is 1/|eR|, from that mean, and counts the carriers only for a single round pocket. ρλ is the resistivity times an equal path, and its mean is that of the mean conductivity. The Hall mobility is the size of the mean R over the mean resistivity, so in an anisotropic metal it mixes directions. It's left out where the anisotropy is extreme, or puts it above the mobility for every choice of axes. The ballistic conductance is per area of the named plane. x lies along a, y in the plane of a and b, and z at right angles to both.", "tests": "Our tests, as shares of a Hall tensor's largest component (or of 0.5e-10 m³/C, if that is more), for assumed scattering: in the main method, finer meshes and sheets moved about 4,000 metals' tensors at 0 K by a median 0.3%, about one in 100 by over 10%, and the worst by 56%. Our own sum over the triangles stands in for the orbits where the usual sheets failed, where ρλ differs over tenfold between directions, or where the tensors at 0 and 295 K lie very far apart. In PBEsol, VASP with BoltzTraP2 repeated 131 cells of up to 8 atoms within a median 2.5% for equal paths and 5% for equal times, though a tenth were over about 20% off, and the worst 73%. The finer settings moved the mean transverse magnetoresistance at 100 T nm by a median 0.3% of itself and up to 20%, where it's over 0.001%. HSE06's k-mesh is twice as coarse as the others', and neither it nor the phonons' meshes were tested.", "lab_check": "Our Hall coefficients missed their lab check, which was fixed beforehand for equal paths. In 15 nonmagnetic compounds at room temperature, two of them silicides and none an aluminide, the main method's differed from the measured ones by a median 59%, with one sign wrong, and 5 of 14 elements' signs were wrong too. For equal times the compounds' differed by 57%, with no sign wrong. With the phonons' own scattering they differed by 39%, with no sign wrong, in the 14 that gave a value. Most of the measurements are of films or were read off figures, and three doubtful ones were left out. Other studies of three of our worst misses, which we looked for only afterwards, differ from those used by up to tenfold and lie nearer to ours, so these figures may overstate our errors up to twofold.", "series": ["Crystals in I4/mmm with 1 Ba, 2 Rh and 2 X in the primitive cell: Hall coefficients"], "doubts": ["Some of these results are doubtful; see the notes after them."], "with_the_phonons'_scattering": "Its phonons weren't calculated, so its stability is unchecked too.", "Hall_coefficient_at_295_K_for_assumed_scattering_1e-10_m3_C": {"r²SCAN": {"equal_mean_free_paths": {"field along a": -6.4, "field along c": 18.7, "mean": 1.96}, "equal_relaxation_times": {"field along a": -8.88, "field along c": 15.0, "mean": -0.913}}, "PBEsol": {"equal_mean_free_paths": {"field along a": -5.16, "field along c": 19.8, "mean": 3.15}, "equal_relaxation_times": {"field along a": -7.41, "field along c": 16.5, "mean": 0.574}}, "LAK": {"equal_mean_free_paths": {"field along a": -7.51, "field along c": 17.8, "mean": 0.937}, "equal_relaxation_times": {"field along a": -9.45, "field along c": 14.2, "mean": -1.56}}, "HSE06": {"equal_mean_free_paths": {"field along a": -6.78, "field along c": 22.0, "mean": 2.83}, "equal_relaxation_times": {"field along a": -10.6, "field along c": 16.2, "mean": -1.63}}, "r²SCAN with spin–orbit coupling": {"equal_mean_free_paths": {"field along a": -6.23, "field along c": 18.4, "mean": 1.98}, "equal_relaxation_times": {"field along a": -9.15, "field along c": 14.1, "mean": -1.39}}}, "its_mean_for_equal_paths": {"sign": "All 5 methods with a value have it positive, though they share that assumption.", "range_across_methods_1e-10_m3_C": 2.21, "as_percent_of_their_mean_size": 100.0, "equal_times_give_the_opposite_sign_in": ["r²SCAN", "LAK", "HSE06", "r²SCAN with spin–orbit coupling"]}, "from_that_mean": {"PBEsol": {"sign": "as of holes", "Hall_density_1e22_per_cm3": 1.98, "Hall_density_per_atom": 0.347, "Hall_mobility_for_each_nm_of_path_cm2_V_s": 1.11}}, "by_band_in_r²SCAN_for_equal_paths": {"about": "The bands near the Fermi level, upwards in energy, but for those with next to no part. Two that a screw axis sticks together on a face of the zone count as one.", "bands": [{"percent_of_the_conductivity": 5.7, "part_of_the_mean_Hall_coefficient_1e-10_m3_C": 1.81}, {"percent_of_the_conductivity": 54.7, "part_of_the_mean_Hall_coefficient_1e-10_m3_C": 11.6}, {"percent_of_the_conductivity": 39.6, "part_of_the_mean_Hall_coefficient_1e-10_m3_C": -11.4}]}, "magnetoresistance": {"about": "The rise of the resistivity in a field, in % and to no finer than 0.001, for equal paths. It depends only on the field times the path. A mean is over fields and currents along x, y and z. These values have no lab check.", "transverse_mean": {"r²SCAN": {"100 T nm": 2.4, "1000 T nm": 67.0}, "PBEsol": {"100 T nm": 2.3, "1000 T nm": 67.0}, "LAK": {"100 T nm": 2.6, "1000 T nm": 68.0}, "HSE06": {"100 T nm": 2.8, "1000 T nm": 80.0}, "r²SCAN with spin–orbit coupling": {"100 T nm": 2.3, "1000 T nm": 67.0}}, "longitudinal_mean": {"r²SCAN": {"100 T nm": 0.79, "1000 T nm": 12.0}, "PBEsol": {"100 T nm": 0.74, "1000 T nm": 13.0}, "LAK": {"100 T nm": 0.83, "1000 T nm": 11.0}, "HSE06": {"100 T nm": 0.92, "1000 T nm": 13.0}, "r²SCAN with spin–orbit coupling": {"100 T nm": 0.73, "1000 T nm": 12.0}}, "in_r²SCAN_at_100_T_nm": {"field along x": {"current along x": 0.67, "current along y": 1.8, "current along z": 1.3}, "field along y": {"current along x": 1.8, "current along y": 0.67, "current along z": 1.3}, "field along z": {"current along x": 4.2, "current along y": 4.2, "current along z": 1.0}}}, "Fermi_surface": {"r²SCAN": {"rho_lambda_1e-16_ohm_m2": {"along a": 23.8, "along c": 46.6, "mean": 28.4}, "mean_speed_1e5_m_s": 5.67, "ballistic_conductance_1e15_S_m2": {"(001)": 0.183, "(100)": 0.276, "(110)": 0.304, "(101)": 0.272, "(111)": 0.3}}, "PBEsol": {"rho_lambda_1e-16_ohm_m2": {"along a": 24.3, "along c": 42.7, "mean": 28.3}, "mean_speed_1e5_m_s": 5.34, "ballistic_conductance_1e15_S_m2": {"(001)": 0.194, "(100)": 0.275, "(110)": 0.301, "(101)": 0.272, "(111)": 0.297}}, "LAK": {"rho_lambda_1e-16_ohm_m2": {"along a": 23.3, "along c": 48.0, "mean": 28.1}, "mean_speed_1e5_m_s": 5.75, "ballistic_conductance_1e15_S_m2": {"(001)": 0.18, "(100)": 0.282, "(110)": 0.309, "(101)": 0.277, "(111)": 0.305}}, "HSE06": {"rho_lambda_1e-16_ohm_m2": {"along a": 28.0, "along c": 55.9, "mean": 33.6}, "mean_speed_1e5_m_s": 6.45, "ballistic_conductance_1e15_S_m2": {"(001)": 0.154, "(100)": 0.232, "(110)": 0.258, "(101)": 0.229, "(111)": 0.255}}, "r²SCAN with spin–orbit coupling": {"rho_lambda_1e-16_ohm_m2": {"along a": 24.2, "along c": 46.9, "mean": 28.8}, "mean_speed_1e5_m_s": 5.61, "ballistic_conductance_1e15_S_m2": {"(001)": 0.182, "(100)": 0.271, "(110)": 0.3, "(101)": 0.267, "(111)": 0.296}}}, "at_0_K": {"Hall_coefficient_1e-10_m3_C": {"r²SCAN": {"equal_mean_free_paths": {"field along a": -5.74, "field along c": 20.0, "mean": 2.83}, "equal_relaxation_times": {"field along a": -8.77, "field along c": 15.6, "mean": -0.64}}}, "largest_change_of_a_component_with_finer_meshes_and_sheets_in_r²SCAN": {"equal_mean_free_paths": {"1e-10_m3_C": 0.028, "percent_of_the_largest_component": 0.1}, "equal_relaxation_times": {"1e-10_m3_C": 0.015, "percent_of_the_largest_component": 0.1}}}, "copper_calculated_likewise": {"Hall_coefficient_at_295_K_1e-10_m3_C": {"with_the_phonons'_scattering": {"r²SCAN": -0.399, "PBEsol": -0.389, "RPBE": -0.477}, "equal_mean_free_paths": {"r²SCAN": -0.357, "PBEsol": -0.358, "LAK": -0.35, "HSE06": -0.375}, "equal_relaxation_times": {"r²SCAN": -0.452, "PBEsol": -0.453, "LAK": -0.444, "HSE06": -0.472}}, "transverse_magnetoresistance_at_100_T_nm_percent": {"r²SCAN": 0.027, "PBEsol": 0.027, "LAK": 0.027, "HSE06": 0.028}}, "structure_in_r²SCAN": {"conventional_cell": {"lengths_A": [3.9095, 3.9095, 11.4428], "angles_deg": [90.0, 90.0, 90.0]}, "primitive_vectors_A": [[-1.9547, 1.9547, 5.7214], [1.9547, -1.9547, 5.7214], [1.9547, 1.9547, -5.7214]], "fractional_sites": [["Ba", 0.0, 0.0, 0.0], ["Rh", 0.75, 0.25, 0.5], ["Rh", 0.25, 0.75, 0.5], ["B", 0.317, 0.317, 0.0], ["B", 0.683, 0.683, 0.0]]}, "notes_on_the_results": {"doubts": ["The mean Hall coefficient's sign depends on the scattering: r²SCAN's for equal paths is the opposite of that for equal times, and so may be wrong.", "In r²SCAN its bands' parts of the mean Hall coefficient for equal paths nearly cancel, so unequal scattering could change even its sign."]}, "run_times": ["r²SCAN relaxation of the crystal, with a search for lower electronic states, in our DFT code (5 atoms): 753 s on 32 vCPUs (Intel Xeon).", "r²SCAN Fermi sheets at 295 K, with their orbits in a magnetic field, in our DFT code (5 atoms): 127 s on 16 vCPUs (AMD EPYC).", "r²SCAN Fermi sheets at 0 K, with their orbits in a magnetic field, in our DFT code, 2 runs (5 atoms): 27 to 38 s each on 16 vCPUs (AMD EPYC, Intel Xeon).", "PBEsol Fermi sheets at 295 K, with their orbits in a magnetic field, in our DFT code (5 atoms): 137 s on 16 vCPUs (Intel Xeon).", "LAK Fermi sheets at 295 K, with their orbits in a magnetic field, in our DFT code (5 atoms): 78 s on 16 vCPUs (AMD EPYC).", "HSE06 Fermi sheets at 295 K, with their orbits in a magnetic field, in our DFT code (5 atoms): 185 s on 16 vCPUs (Intel Xeon).", "r²SCAN with spin–orbit coupling Fermi sheets at 295 K, with their orbits in a magnetic field, in our DFT code (5 atoms): 111 s on 16 vCPUs (AMD EPYC)."]}